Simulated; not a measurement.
{"formula": "SrAgScTe2Se", "space_group": "Cmcm", "property": "spin–orbit splittings at the band edges", "method": {"name": "r²SCAN with spin–orbit coupling", "program": "dft", "known_error": "In our tests on 11 semiconductors with no atom heavier than tellurium, r²SCAN's split-off energies were typically 5% under the measured ones (in Carrier and Wei, arXiv:cond-mat/0403409), while its gaps are usually too narrow, and its spin splittings have had only one test against measurement (Sakano et al., arXiv:1205.3005)."}, "notes": ["The bands, and so the gap, were made self-consistent with spin–orbit coupling, with no atom moved.", "The crystal has an inversion, which with time reversal keeps every level twofold, so no band's spins are split.", "Coordinates of k are in the reciprocal axes of the conventional cell.", "The remaining notes are on the crystal's structure and ground state.", "r²SCAN+rVV10 puts Cu's and Ag's filled d levels too high, so such a compound's gap is typically 0.6 to 1.1 eV too narrow, and can close.", "With spin–orbit coupling a gap in r²SCAN+rVV10 is usually too narrow, so it needn't be nearer the real one than the gap without."], "values": {"r²SCAN_gap_without_the_coupling_eV": 0.81, "r²SCAN_gap_with_the_coupling_eV": 0.66, "valence_top_at": "Γ", "conduction_bottom_at": "zone-boundary point k = (0, 1, 0)", "valence_spin_splitting_meV": 0, "valence_spin_splitting_coefficient_α_eV_Å": 0, "conduction_spin_splitting_meV": 0, "conduction_spin_splitting_coefficient_α_eV_Å": 0}, "structure": {"cell": {"a": 4.272, "b": 14.241, "c": 10.626}, "sites": [["Ag", "4c", 0, 0.4746, 0.25], ["Sr", "4c", 0, 0.7423, 0.25], ["Sc", "4a", 0, 0, 0], ["Te", "8f", 0, 0.3587, 0.046], ["Se", "4c", 0, 0.08, 0.25]], "relaxed_in": "r²SCAN+rVV10", "starting_structure": "a calculated one from the Open Quantum Materials Database"}, "ground_state": {"method": "r²SCAN+rVV10", "program": "dft", "energy_above_hull_meV_per_atom": 67, "magnetic_order": "none"}, "notes_on_the_results": {"notes": ["Without the coupling, the valence edge at Γ has three levels within 207 meV. With it, the second pair of levels there lies 148 meV lower than the first, and the third 507 meV lower. The closest fit to one threefold level has a split-off energy of 408 meV. That doesn't count as a value, since without the coupling another level lies 484 meV lower, and the coupling here may be strong enough to mingle the two.", "Without the coupling, the conduction edge isn't a threefold level that lies clear of the other bands, so it gets no split-off energy."]}, "run_times": {"this_property": ["r²SCAN single point, 2 runs (12 atoms): 14 s (48 k-points) and 23 s (144 k-points) on 4 vCPUs (AMD EPYC).", "r²SCAN single point with band energies (12 atoms, 80 k-points, bands at 99 k-points): 15 s on 16 vCPUs (AMD EPYC).", "r²SCAN single point with band energies (12 atoms, 80 k-points, bands at 8 k-points): 19 s on 4 vCPUs (AMD EPYC).", "r²SCAN+SOC single point with band energies (12 atoms, 81 k-points, with a search for the band edges over many further k-points): 20 s on 16 vCPUs (AMD EPYC).", "Together these used 13 vCPU-minutes."]}}